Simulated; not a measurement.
{"formula": "FeCl2", "space_group": "C2/m", "property": "the electronic permittivity and Born charges in a chosen functional, on the same structure", "method": {"name": "the electrons' response, starting from the crystal as relaxed in r²SCAN+U+rVV10 (U = 2.5 eV on Fe)", "program": "our DFT code", "settings": {"functional": "hse06"}, "run_in": "HSE06", "as_run": ["Our DFT code calculated the response to a field by perturbation theory in HSE06, on the structure from r²SCAN+U+rVV10, in its magnetic order."], "by_quantity": ["birefringence: HSE06, on the structure from r²SCAN+U+rVV10, of the electrons alone, at long wavelengths; in size", "electronic permittivity: HSE06, on the structure from r²SCAN+U+rVV10", "refractive index: HSE06, on the structure from r²SCAN+U+rVV10, of the electrons alone, at long wavelengths"], "in_general": "Perturbation theory in the chosen functional, with no U, gives the electrons' response to a uniform field, with local fields and exchange and correlation. The structure and magnetic order stay the ground state's, so a difference between functionals is the electrons' alone. Against about 20 crystals' measurements, the mean permittivity in PBEsol was typically 10% high, in r²SCAN 4% high and in HSE06 2% off, more at narrow gaps. Our DFT code, or in a repeat VASP, gives the permittivity and the Born charges, and our own scripts impose the crystal's symmetry and the charges' sum rule, and take square roots for the indices."}, "structure": {"cell": {"a": 6.283, "b": 3.543, "c": 6.211, "beta": 110.34}, "sites": [["Fe", "2a", 0, 0, 0], ["Cl", "4i", 0.2529, 0, 0.7629]], "relaxed_in": "r²SCAN+U+rVV10 (U = 2.5 eV on Fe)", "starting_structure": "a calculated one from the Materials Project"}, "values": {"electronic_permittivity_in_HSE06": 3.34, "refractive_index_in_HSE06": 1.829, "birefringence_in_HSE06": 0.197}, "notes_on_the_results": {"notes": ["Our DFT code calculated the response to a field by perturbation theory in HSE06, on the structure from r²SCAN+U+rVV10, in its magnetic order.", "Electronic permittivity ε∞, with the ions held: 3.61 along b, and from 2.90 to 3.52 in the plane of a and c, with a mean of 3.34. Well below the gap and above the vibrations, the mean gives a refractive index of 1.829, and the birefringence is 0.197. Light that passes straight through the layers has indices of 1.877 and 1.900, which differ by 0.023.", "Born charges in e, as means over directions: Fe +2.10 (principal values +1.38, +2.34 and +2.58), Cl −1.05 (principal values −1.29, −1.17 and −0.69)."]}, "run_times": {"this_calculation": ["Our DFT code, HSE06 single point (6 atoms, 36 k-points, spin-polarised): 2.0 min on 16 vCPUs (Intel Xeon).", "Our DFT code, HSE06 DFPT permittivity and Born charges with their ground state (6 atoms, 36 k-points, 144-point k-mesh for the field's response in a reduced basis, 240-point k-mesh for the sum of the electric susceptibility, 16-point k-mesh for the exact exchange in that response, spin-polarised): 21 min on 32 vCPUs (Intel Xeon).", "Together these used 12 vCPU-hours."]}}